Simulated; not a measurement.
{"formula": "NbP2O7", "space_group": "P2_1", "property": "refractive index and optical absorption", "method": {"name": "r²SCAN by independent particles, moved to HSE06's gap, without excitons, local fields, phonons or spin–orbit coupling", "program": "dft", "known_error": "We have no test on magnets, and in our tests on 54 other crystals with direct gaps over 1.2 eV, it missed the refractive index measured below the gap by 3% on average."}, "notes": ["The onsets share the error of HSE06's gap. In our one test on a magnet of a 4d or 5d metal HSE06's gap was about 2 eV wider than the measured one, and in 44 magnetic insulators of 3d metals it missed by 0.7 eV on average.", "The remaining notes are on the crystal's structure and ground state.", "r²SCAN can choose the wrong magnetic order, or give one to a crystal that really has none."], "caution": "Some of these results are doubtful; see the notes after them.", "structure": {"cell": {"a": 5.024, "b": 8.352, "c": 7.019, "beta": 106.59}, "sites": [["Nb", "2a", 0.2066, 0, 0.2244], ["P", "2a", 0.2398, 0.7291, 0.6016], ["P", "2a", 0.3948, 0.3168, 0.014], ["O", "2a", 0.0034, 0.1695, 0.3268], ["O", "2a", 0.1682, 0.4415, 0.9747], ["O", "2a", 0.1368, 0.8268, 0.415], ["O", "2a", 0.2848, 0.1478, 0.011], ["O", "2a", 0.4115, 0.8525, 0.7662], ["O", "2a", 0.4204, 0.8346, 0.1242], ["O", "2a", 0.4284, 0.5913, 0.5847]], "relaxed_in": "r²SCAN", "starting_structure": "a guess, made by putting other elements into another crystal's structure, and relaxing or resizing it with learned potentials"}, "values": {"refractive_index_at_long_wavelengths": 1.73, "electronic_permittivity": 3.0, "refractive_index_at_589_nm": 2.0, "refractive_index_at_589_nm_by_polarisation": {"at 35° from c": 1.78, "along b": 2.02, "at 18° from a": 2.17}, "birefringence_at_long_wavelengths": 0.091, "birefringence_at_589_nm": 0.386, "abbe_number": null, "onset_of_direct_absorption_at_1_per_μm_eV": 1.99, "onset_above_band_gap_eV": 0.07, "onset_of_direct_absorption_at_10_per_μm_eV": 2.31, "direct_absorption_at_589_nm_per_μm": 4.5, "efficiency_of_an_ideal_solar_cell_0.5_μm_thick_by_direct_absorption_percent": 16.5}, "ground_state": {"method": "r²SCAN", "program": "dft", "energy_above_hull_meV_per_atom": 16, "magnetic_order": "ferromagnetic", "kind_of_order_is_decided_in_this_method": false}, "notes_on_the_results": {"notes": ["Every transition is moved up by 1.39 eV, which makes the least direct gap 1.92 eV, as in HSE06. That is also its band gap.", "The transition across r²SCAN's least direct gap, at Γ, is weak: its Kane energy 2|p|²/m is 0.02 eV, as a mean over polarisations. No transition at that point up to 3.0 eV higher has a mean Kane energy of 1 eV.", "Some polarisation reaches 1 per μm at 1.93 eV, and at 2.05 eV all of them do, a spread of 0.12 eV. The first polarisation lies at 30° from c and the last at 27° from c, 57° apart.", "Up to 9 eV, the mean ε₂, smoothed, has peaks of 1.4 at 2.3 eV and 2.6 at 6.4 eV.", "Light of 589 nm lies above the direct gap, so the index there is the real part of a complex one, which we haven't tested and which can change fast with the wavelength. The mean index doesn't rise from 656 nm to 486, where it is 1.87 and 1.47, so it has no Abbe number.", "Sunlight (AM1.5G) offers 16.4 mA/cm² above the band gap of 1.92 eV, of which a film 500 nm thick on a mirror, with no reflection at its front, absorbs 11.1. With only the radiative loss of a perfect absorber with that gap, a film's efficiency would be 16.5%. That is as uncertain as the absorption near the edge.", "The shift exceeds the gap that it corrects, so the strength of the absorption near the edge is uncertain. Where that absorption is strong, the index is uncertain too, even at long wavelengths. In a magnet one shift for all transitions is crude, and those within an ion's own shell, which colour many such crystals, are missing.", "HSE06 can hold up moments and open a false gap in a compound of a 4d or 5d metal that is really a metal, as many ruthenates and molybdates are.", "The remaining notes are on the crystal's structure and ground state.", "The magnetic order is undecided, since the lowest states are too close to rank with confidence.", "The gap depends on the order: in r²SCAN and on the same k-points, another state, with opposed spins and no net moment, has a gap that is 0.11 eV wider.", "Without a U, the gap in r²SCAN of a compound with moments on an open d shell can be several times too narrow."]}, "run_times": {"this_property": ["HSE06 single point with band energies (20 atoms, 36 k-points, bands at 7 k-points, spin-polarised): 2.1 min on 16 vCPUs (AMD EPYC).", "r²SCAN single point with independent-particle optics, 2 runs (20 atoms, 144 k-points, spin-polarised): 71 s (1 k-point for the optics, 36 empty bands) and 11 min (71 empty bands) on 16 vCPUs (AMD EPYC).", "Together these used 3.8 vCPU-hours."]}}